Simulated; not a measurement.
{"formula": "C17H13N3O6", "space_group": "P-1", "property": "Bader charges", "method": {"name": "r²SCAN+rVV10, with Bader's analysis of the density", "program": "our DFT code", "known_error": "In our tests on over 100 crystals, our DFT code's and VASP's mean charges of an element differed by 0.01 e in the median, and by about 0.3 e at most, in perchlorates, where our DFT code's match a calculation with all the electrons."}, "notes": ["Sites are numbered by element in the order of the structure's list, and are given only where an element's atoms differ by 0.05 e or more.", "A Bader charge is not an oxidation state: in a salt it's usually smaller, and in an alloy it also counts how the atoms share the space.", "Our own script averages the atoms' charges, and gives any maximum of the density on a bond between two like atoms of a non-metal or metalloid to those atoms."], "caution": "The crystal's structure or ground state is in some doubt; see the notes after the results.", "values": {"mean_charges_e": {"C": 0.04, "H": 0.08, "O": -0.48, "N": 0.39}, "charges_of_unlike_sites_e": {"C1": 0.0, "C2": -0.04, "C3": -0.03, "C4": -0.04, "C5": 0.25, "C6": 0.09, "C7": -0.05, "C8": -0.04, "C9": 0.06, "C10": 0.26, "C11": -0.06, "C12": 0.28, "C13": 0.07, "C14": -0.05, "C15": -0.03, "C16": -0.03, "C17": -0.03, "H1": 0.07, "H2": 0.07, "H3": 0.06, "H4": 0.07, "H5": 0.06, "H6": 0.19, "H7": 0.06, "H8": 0.07, "H9": 0.06, "H10": 0.08, "H11": 0.09, "H12": 0.06, "H13": 0.17}, "mean_basin_volumes_Å3": {"C": 9.9, "H": 6.4, "O": 16.7, "N": 7.0}}, "structure": {"cell": {"a": 8.558, "b": 9.644, "c": 9.979, "alpha": 93.44, "beta": 111.66, "gamma": 96.66}, "sites": [["C", "2i", 0.0144, 0.2759, 0.0944], ["C", "2i", 0.0353, 0.3616, 0.6268], ["C", "2i", 0.0585, 0.4516, 0.5267], ["C", "2i", 0.0964, 0.6321, 0.3265], ["C", "2i", 0.1024, 0.8256, 0.7274], ["C", "2i", 0.1135, 0.7378, 0.8362], ["C", "2i", 0.193, 0.4481, 0.4771], ["C", "2i", 0.2113, 0.536, 0.3788], ["C", "2i", 0.2106, 0.8371, 0.653], ["C", "2i", 0.2466, 0.6573, 0.8641], ["C", "2i", 0.3408, 0.0067, 0.0864], ["C", "2i", 0.3427, 0.7586, 0.6924], ["C", "2i", 0.3612, 0.666, 0.7957], ["C", "2i", 0.3755, 0.125, 0.8835], ["C", "2i", 0.3956, 0.9188, 0.1923], ["C", "2i", 0.4275, 0.0336, 0.9923], ["C", "2i", 0.4613, 0.1475, 0.7925], ["H", "2i", 0.0367, 0.3827, 0.0691], ["H", "2i", 0.0314, 0.7942, 1.0068], ["H", "2i", 0.1133, 0.7017, 0.2501], ["H", "2i", 0.1351, 0.2493, 0.1658], ["H", "2i", 0.1234, 0.2873, 0.6657], ["H", "2i", 0.1952, 0.907, 0.5697], ["H", "2i", 0.2298, 0.0567, 0.0735], ["H", "2i", 0.2808, 0.3733, 0.5159], ["H", "2i", 0.2666, 0.1769, 0.8739], ["H", "2i", 0.3136, 0.5311, 0.3402], ["H", "2i", 0.3299, 0.9013, 0.2654], ["H", "2i", 0.4199, 0.2161, 0.7079], ["H", "2i", 0.4636, 0.6036, 0.8245], ["O", "2i", 0.0479, 0.0123, 0.216], ["O", "2i", 0.1121, 0.0833, 0.4431], ["O", "2i", 0.2421, 0.5865, 0.0796], ["O", "2i", 0.3248, 0.4485, 0.9479], ["O", "2i", 0.4146, 0.2923, 0.336], ["O", "2i", 0.437, 0.8461, 0.5218], ["N", "2i", 0.0305, 0.084, 0.3136], ["N", "2i", 0.2722, 0.5566, 0.9715], ["N", "2i", 0.4638, 0.7721, 0.6205]], "relaxed_in": "r²SCAN+rVV10", "starting_structure": "a measured one from the Crystallography Open Database"}, "ground_state": {"method": "r²SCAN+rVV10", "program": "our DFT code", "energy_above_hull_meV_per_atom": 472, "magnetic_order": "none"}, "notes_on_the_results": {"notes": ["The remaining notes are on the crystal's structure and ground state.", "In our tests on crystals of molecules, so narrow a gap in r²SCAN+rVV10 was typically 25 to 40% narrower than HSE06's, which may itself be too narrow."]}, "run_times": {"this_property": ["Our DFT code, r²SCAN+rVV10 single point with Bader charges (78 atoms, 64 k-points): 2.2 min on 16 vCPUs (Intel Xeon)."]}}